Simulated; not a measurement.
{"formula": "Y3Ni5Al19", "space_group": "Cmcm", "property": "Bader charges", "method": {"name": "r²SCAN, with Bader's analysis of the density", "program": "our DFT code", "known_error": "In our tests on over 100 crystals, our DFT code's and VASP's mean charges of an element differed by 0.01 e in the median, and by about 0.3 e at most, in perchlorates, where our DFT code's match a calculation with all the electrons."}, "notes": ["Sites are numbered by element in the order of the structure's list, and are given only where an element's atoms differ by 0.05 e or more.", "A Bader charge is not an oxidation state: in a salt it's usually smaller, and in an alloy it also counts how the atoms share the space.", "Our own script averages the atoms' charges, and gives any maximum of the density on a bond between two like atoms of a non-metal or metalloid to those atoms.", "Electrons between the atoms, as in an electride, count as an atom's unless the density has a maximum there."], "values": {"mean_charges_e": {"Y": 1.47, "Ni": -3.82, "Al": 0.77}, "charges_of_unlike_sites_e": {"Ni1": -3.74, "Ni2": -4.13, "Ni3": -3.57, "Al1": 0.17, "Al2": 1.05, "Al3": 0.59, "Al4": 1.4, "Al5": 0.25, "Al6": 1.45, "Al7": -0.41, "Al8": 0.71, "Al9": 1.41, "Al10": 0.82}, "mean_basin_volumes_Å3": {"Y": 15.7, "Ni": 28.4, "Al": 12.8}}, "structure": {"cell": {"a": 4.049, "b": 15.885, "c": 26.903}, "sites": [["Y", "4c", 0, 0.1104, 0.25], ["Y", "8f", 0, 0.3332, 0.1351], ["Ni", "4c", 0, 0.4535, 0.25], ["Ni", "8f", 0, 0.1589, 0.5423], ["Ni", "8f", 0, 0.4463, 0.584], ["Al", "4c", 0, 0.3056, 0.25], ["Al", "8f", 0, 0.036, 0.6005], ["Al", "8f", 0, 0.0792, 0.7018], ["Al", "8f", 0, 0.0962, 0.0374], ["Al", "8f", 0, 0.1292, 0.1351], ["Al", "8f", 0, 0.266, 0.0284], ["Al", "8f", 0, 0.2781, 0.6932], ["Al", "8f", 0, 0.2917, 0.588], ["Al", "8f", 0, 0.4324, 0.031], ["Al", "8f", 0, 0.466, 0.6738]], "relaxed_in": "r²SCAN", "starting_structure": "a calculated one from the Materials Project"}, "ground_state": {"method": "r²SCAN", "program": "our DFT code", "energy_above_hull_meV_per_atom": 7, "magnetic_order": "none"}, "run_times": {"this_property": ["Our DFT code, r²SCAN single point with Bader charges (54 atoms, 96 k-points): 2.9 min on 16 vCPUs (Intel Xeon)."]}}